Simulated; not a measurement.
{"formula": "Fe2Pd6Zn", "space_group": "Fmmm", "property": "magnetic moments under pressure", "method": {"name": "r²SCAN, from cells of slightly less and more volume with the shape and atoms relaxed, at 0 K", "program": "dft", "known_error": "In our tests of r²SCAN on three strongly magnetic metals, the net moment's fall with pressure was within 12% of the measured one in two of them, but three times too small in YFe₂, and in 29 crystals whose d ln m/d ln V was 1 or more, another meta-GGA found no magnetic order in half, and typically differed by a factor of two in the rest."}, "notes": ["The remaining notes are on the crystal's structure and ground state.", "r²SCAN puts the magnetic metals Cr, Fe and Co too low in energy beside many of their compounds, so one that has been made can seem unstable, most of all where that element is among its competing phases.", "r²SCAN can give a metal moments that are too large, or that the real one lacks, and can choose the wrong order."], "structure": {"cell": {"a": 4.086, "b": 10.292, "c": 12.25}, "sites": [["Fe", "8i", 0, 0, 0.3356], ["Pd", "8h", 0, 0.3438, 0], ["Pd", "16m", 0, 0.1534, 0.168], ["Zn", "4a", 0, 0, 0]], "relaxed_in": "r²SCAN", "starting_structure": "a calculated one from the Alexandria database"}, "values": {"log_moment_slope_with_log_volume": 0.27, "hydrostatic_bulk_modulus_GPa": 169}, "ground_state": {"method": "r²SCAN", "program": "dft", "energy_above_hull_meV_per_atom": 16, "magnetic_order": "antiferromagnetic"}, "notes_on_the_results": {"notes": ["With 2% less and more volume (steps of 0.02 in ln V), and the shape and atoms relaxed, in the same magnetic order, the pressure changes by +3.56 and −3.20 GPa, which is a bulk modulus of 169 GPa. Each 1% of volume changes a by 0.42%, b by 0.17% and c by 0.41%.", "The integral of the spin density's size, which is 0.95 μB per atom, changes by −0.54% when squeezed and by +0.52% when stretched, so d ln m/d ln V is 0.27."]}, "run_times": {"this_property": ["r²SCAN relaxation in a fixed cell, 8 runs (18 atoms, 324 k-points, spin-polarised): from 29 s (3 steps) to 94 s (2 steps) on 16 vCPUs, summing to 7.4 min."]}}